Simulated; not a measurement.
{"formula": "Rb2AcNpO6", "space_group": "Fm-3m", "property": "effective masses", "method": {"name": "r²SCAN without spin–orbit coupling or phonons, as the bare bands' conductivity masses, averaged over each edge's carriers at 300 K", "program": "The DFT code and BoltzTraP2 26.3.1"}, "notes": ["The distance to the next band is the least at one k-point, among the states within 0.1 eV of the edge.", "Values are capped at 50 mₑ. A heavier mass is only rough, and the interpolation's noise can make it far too light.", "In reality an actinide's 5f bands are much changed by spin–orbit coupling and by correlation, which are left out, so the figures for any edge that is made of them are only a rough guide.", "The remaining notes are on the crystal's structure and ground state.", "Where empty 5f levels set the gap, that in r²SCAN can be far narrower than a hybrid functional's, and we haven't tested it against measurement.", "With spin–orbit coupling a gap in r²SCAN is usually too narrow, so it needn't be nearer the real one than the gap without."], "caution": "Some of these results are doubtful; see the notes after them.", "structure": {"cell": {"a": 8.987}, "sites": [["Rb", "8c", 0.25, 0.25, 0.25], ["Ac", "4a", 0, 0, 0], ["Np", "4b", 0.5, 0.5, 0.5], ["O", "24e", 0.2752, 0, 0]], "relaxed_in": "r²SCAN", "starting_structure": "a calculated one from the Alexandria database"}, "values": {"electron_mass_mₑ": "over 50", "electron_density_of_states_mass_mₑ": 47, "effective_density_of_conduction_states_at_300_K_per_cm3": 8.2e+21, "conduction_bottom_at": "Γ", "distance_to_the_next_conduction_band_eV": 0.84, "hole_mass_mₑ": 1.3, "hole_density_of_states_mass_mₑ": 3.1, "effective_density_of_valence_states_at_300_K_per_cm3": 1.4e+20, "valence_top_at": "Γ", "distance_to_the_next_valence_band_eV": 0.0}, "ground_state": {"method": "r²SCAN", "program": "dft", "energy_above_hull_meV_per_atom": 14, "magnetic_order": "none"}, "notes_on_the_results": {"notes": ["Electrons, whose edge lies at Γ: 2700 mₑ in all directions. Their density-of-states mass, with all bands and valleys, is 47.3 mₑ. At the edge's own wavevector, the next band lies 1.03 eV higher. Among the states within 0.1 eV of the edge, that vertical distance falls to about 0.84 eV.", "Three bands meet at the valence top, to within 5 meV.", "With spin–orbit coupling the conduction bottom is at L, so the electrons' masses may differ from these.", "The gap of these bands, 1.27 eV, is well under HSE06's with spin–orbit coupling, 2.44, so their edges may be other states than the real ones, or have other shapes."], "on_the_method": {"known_error": "We have no test on bands as narrow as its electrons', whose masses depend strongly on the functional, and whose real carriers often hop as small polarons."}}, "run_times": {"this_property": ["r²SCAN single point with band energies, 3 runs (10 atoms, 4×4×4 k-mesh): from 6 s (bands at 15 k-points) to 20 s (bands at 105 k-points) on 4 vCPUs (Intel Xeon), summing to 36 s.", "r²SCAN single point with band energies, 3 runs (10 atoms, 4×4×4 k-mesh): from 5 s (bands at 154 k-points) to 15 s (bands at 320 k-points) on 16 vCPUs, summing to 28 s.", "BoltzTraP2, band interpolation and Boltzmann transport (10 atoms, 7 bands, 270 irreducible k-points): 13 s on 4 vCPUs (AMD EPYC).", "Together these used 11 vCPU-minutes."]}}